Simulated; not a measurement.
{"property": "hyperfine couplings of a paramagnetic defect, as ESR and ENDOR would see them", "host": "β-Si₃N₄", "formula": "Si3N4", "defect": "B on a site of Si next to Mg on a site of Si", "symbol": "B_Si–Mg_Si", "charge": -2, "spin_S": "1/2", "method": "Every coupling is calculated by DFT, and not measured, in the plane-wave PAW program VASP 6.6.1 (a patched build), with the tensors as in Szász, Hornos, Marsman and Gali (Phys. Rev. B 88, 075202). Each is under its method's name: the screened hybrid HSE06; DD-PBE0, an unscreened hybrid with a share of 1/ε∞ = 0.248 of exact exchange (with ε∞ from r²SCAN in our DFT code); the meta-GGA r²SCAN; or the GGA PBEsol. With less exact exchange a trapped carrier tends to spread further. The cell has 168 sites, on r²SCAN's lattice from our DFT code, with the Γ point alone, a cutoff of 405 eV and the PAW files B, Mg_pv, N and Si_GW. The starting structure and the spin came from an earlier search over sites, shapes and spins, in r²SCAN and HSE06 in our DFT code. HSE06 relaxed it at that spin, aiming at forces under 0.05 eV/Å. Each method was then made self-consistent at that one structure and spin, from HSE06's orbitals. The contact term includes VASP's perturbative term for the core's polarisation at B and N, which VASP finds with a GGA's potential in every method. It leaves out the frozen core's polarisation at Mg and Si. The calculation is scalar-relativistic, with no spin–orbit coupling, and so has no g shift and no orbital term. It has no vibrations either. Nuclear spins, moments and abundances are from EasySpin's table, after Stone (IAEA INDC(NDS)-0658 and 0650).", "lab_check": "For nuclei other than transition-metal guests' own, the method passed its check against 73 measured couplings of 45 centres: HSE06's median error in a coupling's size was 7%, with 65 within 30%. DD-PBE0's was 7%, r²SCAN's 10% and PBEsol's 19%. HSE06's median error in 16 measured quadrupole couplings' sizes was 8%, and 58 of 71 centres had the point group of their source's model. Signs weren't checked, and many of the measured values were read from abstracts or from others' tables. Another 8 measured centres have no finished calculation.", "known_error": "In tests in HSE06 on a few centres, the largest coupling of the atom with the most spin changed by up to 7% in a cell twice as large (5 centres, in SiC, AlN, Si₃N₄ and HfO₂), by up to 3% with a higher cutoff and finer grids (9 centres), and by under 1% when relaxed further (10). In the first two of those tests, weaker couplings changed by up to 11% and 6%. All of those were at the Γ point. For five more centres in smaller cells of InGaZnO₄, In₂O₃ and ZnO, three of them at a mean-value point, the higher cutoff and finer grids changed none by over 4%. In narrower gaps the spin reaches further, and the errors are larger: for Se⁺ in Si, in PBEsol, 512 sites on a mesh changed the nearest Si's coupling by about 20%, and a weaker one by over a factor of two. Each PAW file was tested on a few small radicals or free ions, against all-electron X2C in PySCF in the same functional, with the coupling's operator by our own code. Each isotope below has VASP's error in a for the worst test with s-like spin, and for the worst with pure p or d spin, whose a comes from polarisation alone, where there was such a test. Those errors are percentages of the all-electron HSE06 value, and a positive one lies on the side away from zero. With p or d spin, much of r²SCAN's and PBEsol's difference from HSE06 in a is this error in the core's treatment, so b and the atoms' spins compare the functionals more fairly. The field gradients weren't tested in that way. Quadrupole couplings of B, Zn, Ga, Ge and In may be somewhat off. Searching 61 defects again, with three times the random moves, found a lower state at 7 of their 183 stable charges (4%).", "definitions": "Couplings are for H = S·A·I, with the state's whole spin S, and include the sign of the isotope's magnetic moment. The isotropic part a is the contact term. The axial part b is half of the dipolar principal value of largest size, so an axial tensor has a + 2b along its axis and a − b across it. At g = 2, 28.0 MHz splits a line by 1 mT. Vzz is the electric field gradient's principal value of largest size, and η is |Vxx − Vyy|/|Vzz|. In the methods other than HSE06, b and Vzz are from the principal values whose axes lie nearest to HSE06's. An atom's spin is the net spin, in electrons, of all the space that is nearer to it than to any other atom, so a vacancy's is shared among its neighbours. The parts by angular momentum are those within its PAW sphere, which misses much of a diffuse orbital and can take in some of a neighbour's. Places are in Å from the defect's middle. They and the axes are in the Cartesian frame of the primitive cell below. A small v is a vacancy.", "structure_in_HSE06": {"in_words": "One B lies on a 4-fold site of Si, with 4 N at 1.56 to 1.63 Å. One Mg lies on a 4-fold site of Si, with 4 N at 1.93 to 2.00 Å. Those two atoms are 3.00 Å apart.", "atoms_as_element_x_y_z_spin": ["B -0.55 1.39 0.00 -0.01", "Mg 0.55 -1.39 0.00 0.00", "N 0.79 0.59 0.00 0.79", "N -0.56 2.24 1.36 0.04", "N -0.56 2.24 -1.36 0.04", "N -1.81 0.36 0.00 0.00", "N -0.26 -1.98 -1.66 0.00", "N -0.26 -1.98 1.66 0.00", "N 2.36 -2.16 0.00 0.00"]}, "spin_on_all_atoms_by_element": {"HSE06": {"B": -0.01, "Mg": 0.0, "N": 0.99, "Si": 0.02}, "DD-PBE0": {"B": -0.01, "Mg": 0.0, "N": 0.99, "Si": 0.02}, "r²SCAN": {"B": -0.01, "Mg": 0.0, "N": 1.0, "Si": 0.01}, "PBEsol": {"B": -0.01, "Mg": 0.0, "N": 0.98, "Si": 0.03}}, "isotopes": {"¹¹B": {"I": "3/2", "γ/2π_MHz/T": 13.663, "Q_barn": 0.04059, "natural_abundance_percent": 80.1, "tests_on_radicals": {"with s-like spin": {"all_electron_a_in_HSE06_MHz": 375, "VASP's_error_percent": {"HSE06": 1, "r²SCAN": 2, "PBEsol": 4}}, "with pure p spin": {"all_electron_a_in_HSE06_MHz": -22.0, "VASP's_error_percent": {"HSE06": 99, "r²SCAN": -81, "PBEsol": 5}}, "VASP's_error_in_b_in_HSE06_percent": 2}}, "²⁵Mg": {"I": "5/2", "γ/2π_MHz/T": -2.608, "Q_barn": 0.199, "natural_abundance_percent": 10.0, "tests_on_radicals": {"with s-like spin": {"all_electron_a_in_HSE06_MHz": -177, "VASP's_error_percent": {"HSE06": 0, "r²SCAN": -6, "PBEsol": 0}}, "VASP's_error_in_b_in_HSE06_percent": 1}}, "¹⁴N": {"I": "1", "γ/2π_MHz/T": 3.078, "Q_barn": 0.02044, "natural_abundance_percent": 99.632, "tests_on_radicals": {"with s-like spin": {"all_electron_a_in_HSE06_MHz": 127, "VASP's_error_percent": {"HSE06": 2, "r²SCAN": 13, "PBEsol": 5}}, "with pure p spin": {"all_electron_a_in_HSE06_MHz": 26.2, "VASP's_error_percent": {"HSE06": 6, "r²SCAN": 67, "PBEsol": 22}}, "VASP's_error_in_b_in_HSE06_percent": 3}}, "²⁹Si": {"I": "1/2", "γ/2π_MHz/T": -8.465, "natural_abundance_percent": 4.6832, "tests_on_radicals": {"with s-like spin": {"all_electron_a_in_HSE06_MHz": -416, "VASP's_error_percent": {"HSE06": 1, "r²SCAN": -5, "PBEsol": 2}}, "with pure p spin": {"all_electron_a_in_HSE06_MHz": -145, "VASP's_error_percent": {"HSE06": 3, "r²SCAN": -15, "PBEsol": 8}}, "VASP's_error_in_b_in_HSE06_percent": -1}}}, "about_the_shells": "No symmetry was imposed on the runs. The approximate point group has those of the crystal's operations that keep the nearby atoms within 0.07 Å (0.2 Å in a flexible network, if its bonds match), and the main spins and their couplings within 15%, in HSE06 or on a mesh if one was run. Spins and tensors are averaged over it, since the supercell and its k-point often have less symmetry than the defect. Where they split like nuclei by more than that, the group found is too low. A shell is the nuclei of one element that lie about as far from the defect's middle and whose principal values match within about 5% of the largest, by symmetry or by chance. Its values are their mean, and its place, neighbours and axis are those of one of them. Only the defect's own atoms, those with the most spin and the most strongly coupled are given, and none that lies nearly as close to the defect's image in the next cell. The values are for one frozen structure, whose spin can be gathered on fewer atoms than ESR finds. A real centre that hops or tunnels between like distortions shows their average, and one on another of the host's sites may differ.", "approximate_point_group": "Cs", "shells": [{"nucleus": "¹¹B", "count": 1, "role": "the defect's own", "place_Å": "-0.55 1.39 0.00", "from_the_nearest_atom_with_the_most_spin_Å": 1.56, "neighbours": "4 N at 1.56 to 1.63 Å", "spin_on_each_atom": {"HSE06": -0.01, "DD-PBE0": -0.01, "r²SCAN": -0.013, "PBEsol": -0.006}, "spin_in_its_sphere_in_HSE06": {"s": -0.005, "p": -0.015}, "isotropic_a_MHz": {"HSE06": -21.5, "DD-PBE0": -21.5, "r²SCAN": -24.5, "PBEsol": -16.0}, "core's_part_of_a_in_HSE06_MHz": 2.32, "axial_b_MHz": {"HSE06": 2.57, "DD-PBE0": 2.58, "r²SCAN": 2.31, "PBEsol": 2.12}, "principal_values_in_HSE06_MHz": [-24.7, -23.4, -16.4], "axis_of_b_in_HSE06": "0.85 -0.52 0.00", "quadrupole_coupling_eQVzz/h_MHz": {"HSE06": 0.37, "DD-PBE0": 0.37, "r²SCAN": 0.4, "PBEsol": 0.4}, "η_in_HSE06": 0.57}, {"nucleus": "²⁵Mg", "count": 1, "role": "the defect's own", "place_Å": "0.55 -1.39 0.00", "from_the_nearest_atom_with_the_most_spin_Å": 2.0, "neighbours": "4 N at 1.93 to 2.00 Å", "spin_on_each_atom": {"HSE06": 0.0, "DD-PBE0": 0.0, "r²SCAN": -0.001, "PBEsol": 0.0}, "spin_in_its_sphere_in_HSE06": {"s": -0.002, "p": -0.002, "d": 0.001}, "isotropic_a_MHz": {"HSE06": 3.56, "DD-PBE0": 3.56, "r²SCAN": 3.53, "PBEsol": 3.06}, "axial_b_MHz": {"HSE06": -0.15, "DD-PBE0": -0.15, "r²SCAN": -0.11, "PBEsol": -0.14}, "principal_values_in_HSE06_MHz": [3.83, 3.59, 3.27], "quadrupole_coupling_eQVzz/h_MHz": {"HSE06": -6.03, "DD-PBE0": -6.0, "r²SCAN": -6.03, "PBEsol": -5.45}, "η_in_HSE06": 0.2}, {"nucleus": "¹⁴N", "count": 1, "role": "the one with the most spin in HSE06", "place_Å": "0.79 0.59 0.00", "neighbours": "1 B at 1.56 Å, 1 Si at 1.74 Å and 1 Mg at 2.00 Å", "spin_on_each_atom": {"HSE06": 0.791, "DD-PBE0": 0.792, "r²SCAN": 0.762, "PBEsol": 0.659}, "spin_in_its_sphere_in_HSE06": {"s": 0.02, "p": 0.517}, "isotropic_a_MHz": {"HSE06": 27.4, "DD-PBE0": 27.1, "r²SCAN": 50.2, "PBEsol": 18.2}, "core's_part_of_a_in_HSE06_MHz": -37.5, "axial_b_MHz": {"HSE06": 38.1, "DD-PBE0": 38.2, "r²SCAN": 37.4, "PBEsol": 31.7}, "principal_values_in_HSE06_MHz": [104, -10.8, -10.5], "axis_of_b_in_HSE06": "0.00 0.00 1.00", "quadrupole_coupling_eQVzz/h_MHz": {"HSE06": 5.07, "DD-PBE0": 5.08, "r²SCAN": 4.82, "PBEsol": 4.08}, "η_in_HSE06": 0.87}, {"nucleus": "²⁹Si", "count": 1, "place_Å": "2.47 1.05 0.01", "from_the_nearest_atom_with_the_most_spin_Å": 1.74, "neighbours": "4 N at 1.72 to 1.74 Å", "spin_on_each_atom": {"HSE06": 0.014, "DD-PBE0": 0.014, "r²SCAN": 0.01, "PBEsol": 0.015}, "spin_in_its_sphere_in_HSE06": {"s": -0.004, "p": -0.005, "d": 0.011}, "isotropic_a_MHz": {"HSE06": 31.9, "DD-PBE0": 31.8, "r²SCAN": 31.7, "PBEsol": 24.1}, "axial_b_MHz": {"HSE06": -0.9, "DD-PBE0": -0.9, "r²SCAN": -0.93, "PBEsol": -0.99}, "principal_values_in_HSE06_MHz": [33.3, 32.3, 30.1], "axis_of_b_in_HSE06": "0.00 0.00 1.00"}, {"nucleus": "¹⁴N", "count": 2, "place_Å": "-0.56 2.24 1.36", "from_the_nearest_atom_with_the_most_spin_Å": 2.52, "neighbours": "1 B at 1.60 Å and 2 Si at 1.72 to 1.73 Å", "spin_on_each_atom": {"HSE06": 0.036, "DD-PBE0": 0.035, "r²SCAN": 0.04, "PBEsol": 0.049}, "spin_in_its_sphere_in_HSE06": {"s": 0.003, "p": 0.026}, "isotropic_a_MHz": {"HSE06": 7.49, "DD-PBE0": 7.51, "r²SCAN": 7.87, "PBEsol": 5.97}, "core's_part_of_a_in_HSE06_MHz": -1.84, "axial_b_MHz": {"HSE06": 2.14, "DD-PBE0": 2.13, "r²SCAN": 2.37, "PBEsol": 2.69}, "principal_values_in_HSE06_MHz": [11.8, 5.37, 5.33], "axis_of_b_in_HSE06": "0.69 -0.44 -0.57", "quadrupole_coupling_eQVzz/h_MHz": {"HSE06": -2.55, "DD-PBE0": -2.56, "r²SCAN": -2.44, "PBEsol": -2.27}, "η_in_HSE06": 0.34}, {"nucleus": "¹⁴N", "count": 2, "place_Å": "0.88 0.27 -2.85", "from_the_nearest_atom_with_the_most_spin_Å": 2.87, "neighbours": "3 Si at 1.72 to 1.76 Å", "spin_on_each_atom": {"HSE06": 0.047, "DD-PBE0": 0.047, "r²SCAN": 0.054, "PBEsol": 0.066}, "spin_in_its_sphere_in_HSE06": {"s": 0.002, "p": 0.035}, "isotropic_a_MHz": {"HSE06": 3.6, "DD-PBE0": 3.54, "r²SCAN": 4.79, "PBEsol": 2.61}, "core's_part_of_a_in_HSE06_MHz": -2.67, "axial_b_MHz": {"HSE06": 2.86, "DD-PBE0": 2.84, "r²SCAN": 3.25, "PBEsol": 3.61}, "principal_values_in_HSE06_MHz": [9.31, 0.75, 0.74], "axis_of_b_in_HSE06": "0.02 0.01 1.00", "quadrupole_coupling_eQVzz/h_MHz": {"HSE06": -1.87, "DD-PBE0": -1.88, "r²SCAN": -1.79, "PBEsol": -1.58}, "η_in_HSE06": 0.02}, {"nucleus": "²⁹Si", "count": 2, "place_Å": "-0.51 1.32 -2.82", "from_the_nearest_atom_with_the_most_spin_Å": 3.19, "neighbours": "4 N at 1.73 to 1.77 Å", "spin_on_each_atom": {"HSE06": 0.0, "DD-PBE0": 0.0, "r²SCAN": 0.0, "PBEsol": 0.002}, "spin_in_its_sphere_in_HSE06": {"d": 0.001}, "isotropic_a_MHz": {"HSE06": 3.0, "DD-PBE0": 2.97, "r²SCAN": 3.46, "PBEsol": 3.74}, "axial_b_MHz": {"HSE06": -0.64, "DD-PBE0": -0.64, "r²SCAN": -0.67, "PBEsol": -0.61}, "principal_values_in_HSE06_MHz": [3.66, 3.62, 1.72], "axis_of_b_in_HSE06": "0.58 -0.31 0.75"}, {"nucleus": "²⁹Si", "count": 2, "place_Å": "2.46 0.96 -2.89", "from_the_nearest_atom_with_the_most_spin_Å": 3.36, "neighbours": "4 N at 1.72 to 1.74 Å", "spin_on_each_atom": {"HSE06": 0.0, "DD-PBE0": 0.0, "r²SCAN": 0.0, "PBEsol": 0.001}, "isotropic_a_MHz": {"HSE06": 1.84, "DD-PBE0": 1.81, "r²SCAN": 2.17, "PBEsol": 2.43}, "axial_b_MHz": {"HSE06": -0.48, "DD-PBE0": -0.48, "r²SCAN": -0.49, "PBEsol": -0.44}, "principal_values_in_HSE06_MHz": [2.37, 2.29, 0.88], "axis_of_b_in_HSE06": "-0.48 -0.22 0.85"}], "agreement_between_methods": {"about": "Each is against HSE06. The overlap is 1 − Σ|s − s′|/Σ(|s| + |s′|) over all atoms, and is 1 where their spins are the same. The counts and the mean are over the shells above that have a principal value of 5 MHz or more in HSE06, and the mean is of the changes' sizes, in the principal value whose axis lies nearest to that of HSE06's largest. DD-PBE0 has nearly HSE06's share of exact exchange in this host, so their agreement is little test.", "DD-PBE0": {"overlap_of_the_atoms'_spins": 1.0, "shells_with_the_same_sign_of_a": "5 of 5", "same_strongest_shell": true, "mean_change_in_the_largest_principal_value_percent": 0}, "r²SCAN": {"overlap_of_the_atoms'_spins": 0.96, "shells_with_the_same_sign_of_a": "5 of 5", "same_strongest_shell": true, "mean_change_in_the_largest_principal_value_percent": 12}, "PBEsol": {"overlap_of_the_atoms'_spins": 0.87, "shells_with_the_same_sign_of_a": "5 of 5", "same_strongest_shell": true, "mean_change_in_the_largest_principal_value_percent": 15}}, "host_crystal": {"space_group": "P6_3/m", "primitive_cell_Å": ["0.0000 0.0000 -2.9061", "3.8027 -6.5865 0.0000", "-7.6055 0.0000 0.0000"], "supercell_matrix": [[0, 2, 1], [0, 1, -1], [-4, -1, 0]], "nearest_image_Å": 13.2}, "run_times": ["a rough start in PBEsol or PBEsol+U, an HSE06 relaxation, and the couplings in HSE06 and then in the three other methods, in VASP (168 atoms): 3,144 s on 16 vCPUs (Intel Xeon)."]}